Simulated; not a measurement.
{"property": "how strain changes a hop's barrier", "host": "fcc Ir", "formula": "Ir", "defect": "Pd on a site of Ir paired with a vacancy of Ir", "symbol": "Pd_Ir–v_Ir", "method": "Plane-wave PAW DFT, in a supercell of 108 sites with 4×4×4 k-points, Methfessel–Paxton smearing of 0.2 eV and the defect's own symmetry, at 0 K and without vibrations, dispersion or spin–orbit coupling. The starts are the lowest form and the highest saddle of the lowest path for long-range travel that a search with elastic bands had found in r²SCAN, without strain and with an older build. That path keeps the vacancy within 3.9 Å of the guest. PBEsol relaxed the atoms to 0.005 eV/Å without strain, and to 0.01 at each strain of the series. The saddle, to twice those forces, came from a minimum-mode search on 2×2×2 k-points that tested its curvature and order once but not its ends, and was mostly followed by relaxations across that mode and our own Newton steps along it. r²SCAN and RPBE each moved the atoms again, without strain. Each method has its own lattice and elastic constants, and its cutoff's middle is 390 eV in PBEsol, 570 eV in r²SCAN and 390 eV in RPBE. Each relaxed cell was searched for lower electronic states of that symmetry. A strained one starts from the unstrained structure and magnetic order, so another form may come lower under strain. Dipoles come from the stress less the perfect supercell's, averaged over the defect's own symmetry.", "known_error": "This kind missed its check against measurements. The main methods missed five measured migration volumes, all small and four of them in metals, by 93% of their mean size on average, and one in its sign. PBEsol came within 15% on average of ten activation volumes of diffusion in Cu, Ag, Au and Al, but those are mostly the vacancy's formation. Five interstitials' anisotropies at rest in bcc metals came within 4% on average, though four were measured only as one range. No compound or saddle's anisotropy was checked. The k-mesh suits the barrier and the migration volume, in which its error mostly cancels, but is coarse for each state's own relaxation volume and dipole. ", "definitions": "Strain and stress are positive in tension. The conventional cell's a lies along x and its b in the plane of x and y, and tensors are listed as xx, yy, zz, yz, xz and xy. The elastic dipole is minus the formation energy's slope in the strain, with the atoms' chemical potentials fixed. The relaxation volume is that energy's slope in the pressure, where 1 Å³ is 6.24 meV/GPa. It's the crystal's change of volume at a fixed number of sites. An atom's listed neighbours are only its nearest, and may leave out bonds that are over about a tenth longer. So these volumes and the series leave out the new site that a vacancy's atom may take elsewhere, which its formation volume and enthalpy would include. The barrier is the saddle's energy over the lowest form's, which needn't lie beside it, and leaves out the defect's formation. The migration dipole is the saddle's less the mean over the lowest form's orientations, and a positive migration volume means that pressure raises the barrier. Under biaxial strain the crystal is a film on the named plane with a free face, and under uniaxial stress a bar along the named direction with free sides, both by linear elasticity. Slopes are for the printed orientation under each equivalent plane or direction. The series takes at each sign the one that lowers the energy most, as if the defect could turn, and does so for the form and the saddle separately, so it gives the easiest copy of this hop, which needn't be enough for long-range travel. The barrier's slopes hold only while a strain splits the lowest form's orientations by less than kT.", "notes": ["The series changes the barrier by more than the margin at which the search met another form. No such rival was strained, so at the larger strains this needn't be the barrier to travel."], "host_crystal": {"space_group": "Fm-3m", "a_b_c_Å": {"PBEsol": [3.83, 3.83, 3.83], "r²SCAN": [3.845, 3.845, 3.845], "RPBE": [3.886, 3.886, 3.886]}, "volume_per_atom_Å3": {"PBEsol": 14.05, "r²SCAN": 14.21, "RPBE": 14.67}, "bulk_modulus_GPa": {"PBEsol": 387, "r²SCAN": 378, "RPBE": 332}, "elastic_constants_in_PBEsol_GPa": {"C11": 649, "C12": 257, "C44": 286}}, "lowest_form": {"structure_in_PBEsol": {"point_group_within_0.04_Å": "mm2", "in_words": "One Pd has 11 Ir at 2.68 to 2.81 Å, and lies on a site of Ir, which in the perfect crystal has 12 neighbours at a mean 2.71 Å. A site of Ir, which in the perfect crystal has 12 neighbours at a mean 2.71 Å, is empty, with 1 Pd at 2.62 Å and 11 Ir at 2.66 to 2.70 Å from its middle.", "nearest_atoms_Å": ["Pd -0.93 -0.93 0.00", "Ir -0.96 2.81 0.00", "Ir 2.81 -0.96 0.00", "Ir 2.81 2.81 0.00", "Ir 0.93 2.82 1.89", "Ir 2.82 0.93 1.89", "Ir 0.93 2.82 -1.89", "Ir 2.82 0.93 -1.89", "Ir 0.94 -0.97 1.92", "Ir -0.97 0.94 1.92", "Ir 0.94 -0.97 -1.92", "Ir -0.97 0.94 -1.92", "Ir -2.89 0.94 0.00", "Ir 0.94 -2.89 0.00", "Ir -2.91 -0.99 1.92", "Ir -0.99 -2.91 1.92", "Ir -2.91 -0.99 -1.92", "Ir -0.99 -2.91 -1.92", "Ir -2.92 -2.92 0.00"]}, "Bader_charges_and_volumes_in_PBEsol": "Pd +0.02 e and 13.9 Å³", "elastic_dipole_eV": {"PBEsol": [-11.8, -11.8, -11.1, 0.0, 0.0, 0.1], "r²SCAN": [-11.4, -11.4, -10.7, 0.0, 0.0, 0.1], "RPBE": [-9.7, -9.7, -9.0, 0.0, 0.0, -0.1]}, "relaxation_volume_Å3": {"PBEsol": -4.8, "r²SCAN": -4.7, "RPBE": -4.6}}, "saddle": {"structure_in_PBEsol": {"point_group_within_0.04_Å": "m", "in_words": "One Pd has 12 Ir at 2.69 to 2.93 Å, and lies on a site of Ir, which in the perfect crystal has 12 neighbours at a mean 2.71 Å. One Ir lies between the sites, with 4 Ir at 2.47 to 2.49 Å. A site of Ir, which in the perfect crystal has 12 neighbours at a mean 2.71 Å, is empty, with 10 Ir at 2.57 to 2.84 Å and 1 Pd at 2.58 Å from its middle. A site of Ir, which in the perfect crystal has 12 neighbours at a mean 2.71 Å, is empty, with 11 Ir at 2.57 to 2.84 Å from its middle.", "nearest_atoms_Å": ["Pd -0.68 -2.08 0.00", "Ir 0.27 0.69 0.00", "Ir 1.20 1.69 2.06", "Ir 1.20 1.69 -2.06", "Ir -0.78 -0.27 2.04", "Ir -0.78 -0.27 -2.04", "Ir 1.09 3.44 0.00", "Ir 2.96 1.58 0.00", "Ir -2.59 -0.19 0.00", "Ir 3.04 -2.16 0.00", "Ir -2.65 3.54 0.00", "Ir 1.19 -2.18 1.93", "Ir 1.19 -2.18 -1.93", "Ir -2.66 1.67 1.91", "Ir -0.77 3.56 1.91", "Ir 3.07 -0.28 1.91", "Ir -2.66 1.67 -1.91", "Ir -0.77 3.56 -1.91", "Ir 3.07 -0.28 -1.91", "Ir 1.18 -4.09 0.00"]}, "Bader_charges_and_volumes_in_PBEsol": "Pd +0.01 e and 13.5 Å³; Ir +0.07 e and 16.9 Å³", "elastic_dipole_eV": {"PBEsol": [-10.3, -8.9, 8.7, 0.0, 0.0, -3.3], "r²SCAN": [-9.3, -8.0, 9.3, 0.0, 0.0, -3.8], "RPBE": [-8.1, -6.8, 9.3, 0.0, 0.0, -3.4]}, "relaxation_volume_Å3": {"PBEsol": -1.4, "r²SCAN": -1.1, "RPBE": -0.9}}, "hop": {"largest_moves_between_its_ends": "Ir by (1.9, -1.9, 0.0) Å", "barrier_eV": {"PBEsol": 2.78, "r²SCAN": 2.66, "RPBE": 2.49}, "migration_dipole_eV": {"PBEsol": [1.3, 2.7, 20.3, 0.0, 0.0, -3.3], "r²SCAN": [1.8, 3.1, 20.4, 0.0, 0.0, -3.8], "RPBE": [1.4, 2.7, 18.7, 0.0, 0.0, -3.4]}, "migration_volume_Å3": {"PBEsol": 3.3, "r²SCAN": 3.6, "RPBE": 3.7}, "slopes_of_the_barrier": {"meV_per_%_of_biaxial_strain": {"(1 1 1), (1 1 -1)": {"PBEsol": -154, "r²SCAN": -164, "RPBE": -148}, "(1 -1 -1), (1 -1 1)": {"PBEsol": -86, "r²SCAN": -88, "RPBE": -79}}, "meV_per_%_of_strain_under_uniaxial_stress": {"[1 0 0]": {"PBEsol": 52, "r²SCAN": 48, "RPBE": 46}, "[0 1 0]": {"PBEsol": 35, "r²SCAN": 31, "RPBE": 29}, "[0 0 1]": {"PBEsol": -192, "r²SCAN": -191, "RPBE": -176}}}, "classical_rates_with_an_assumed_prefactor_of_1e13_per_s": {"at_400_°C": {"log10_of_hops_per_s": {"PBEsol": -7.8, "r²SCAN": -6.9, "RPBE": -5.7}, "factor_at_1_GPa_of_pressure": {"PBEsol": 0.7, "r²SCAN": 0.68, "RPBE": 0.67}, "range_of_the_methods_in_decades": 2.2}}}, "agreement_of_the_methods": "Each of the defect's volumes and slopes has 3 methods. Of the 8 that aren't close to zero, they agree on every sign, and their range is a median 9% of the largest size.", "series_in_PBEsol": {"hydrostatic_pressure": {"volume_change_%": [-1.5, 0.0, 1.5], "pressure_GPa": [6.04, 0.0, -5.57], "lowest_form": {"mean_distance_from_Pd_to_its_11_nearest_Ir_Å": [2.71, 2.726, 2.743], "mean_distance_from_an_empty_site_of_Ir_to_its_neighbours_Å": [2.658, 2.675, 2.693]}, "saddle": {"mean_distance_from_Pd_to_its_12_nearest_Ir_Å": [2.744, 2.761, 2.777], "mean_distance_from_an_empty_site_of_Ir_to_its_neighbours_less_any_that_has_left_its_site_Å": [2.707, 2.723, 2.739]}, "barrier_eV": [2.901, 2.779, 2.659]}, "biaxial_strain_on_(1 1 1)_unless_another_is_named": {"strain_%": [-2.0, -1.0, 0.0, 1.0, 2.0], "stress_GPa": [-19.63, -9.21, 0.0, 8.11, 15.22], "volume_change_per_unit_strain": 1.49, "lowest_form": {"plane": ["(1 1 1)", "(1 1 1)", null, "(1 -1 -1)", "(1 -1 -1)"], "mean_distance_from_Pd_to_its_11_nearest_Ir_Å": [2.692, 2.709, 2.726, 2.741, 2.756], "mean_distance_from_an_empty_site_of_Ir_to_its_neighbours_Å": [2.641, 2.658, 2.675, 2.692, 2.71]}, "saddle": {"plane": ["(1 -1 -1)", "(1 -1 -1)", null, "(1 1 1)", "(1 1 1)"], "mean_distance_from_Pd_to_its_12_nearest_Ir_Å": [2.732, 2.746, 2.761, 2.778, 2.797], "mean_distance_from_an_empty_site_of_Ir_to_its_neighbours_less_any_that_has_left_its_site_Å": [2.691, 2.707, 2.723, 2.737, 2.753]}, "barrier_eV": [2.893, 2.852, 2.779, 2.617, 2.438]}, "uniaxial_stress_along_[1 0 0]_unless_another_is_named": {"strain_%": [-1.0, 0.0, 1.0], "stress_GPa": [-5.1, 0.0, 4.96], "volume_change_per_unit_strain": 0.43, "lowest_form": {"direction": ["[1 0 0]", null, "[0 0 1]"], "mean_distance_from_Pd_to_its_11_nearest_Ir_Å": [2.723, 2.726, 2.733], "mean_distance_from_an_empty_site_of_Ir_to_its_neighbours_Å": [2.67, 2.675, 2.68]}, "saddle": {"direction": ["[1 0 0]", null, "[0 0 1]"], "mean_distance_from_Pd_to_its_12_nearest_Ir_Å": [2.757, 2.761, 2.766], "mean_distance_from_an_empty_site_of_Ir_to_its_neighbours_less_any_that_has_left_its_site_Å": [2.718, 2.723, 2.727]}, "barrier_eV": [2.719, 2.779, 2.591]}}, "run_times": ["PBEsol relaxation and search for lower states of the perfect supercell, in the DFT code (108 atoms): 64 s on 32 vCPUs (AMD EPYC).", "PBEsol relaxation and search for lower states, in the DFT code (107 atoms): 676 s on 32 vCPUs (AMD EPYC 9755).", "PBEsol relaxations and searches for lower states under strain of the perfect supercell, in the DFT code, 5 runs (108 atoms): 132 to 537 s each on 32 vCPUs (AMD EPYC).", "PBEsol relaxations and searches for lower states under strain, in the DFT code, 3 runs (107 atoms): 967 to 3,313 s each on 32 vCPUs (AMD EPYC, AMD EPYC 9755, Intel Xeon).", "PBEsol saddle search, in the DFT code (107 atoms): 874 s on 32 vCPUs (AMD EPYC 9755).", "PBEsol saddle search and search for lower states, in the DFT code (107 atoms): 745 s on 32 vCPUs (Intel Xeon).", "PBEsol saddle searches and searches for lower states under strain, in the DFT code, 3 runs (107 atoms): 1,179 to 3,100 s each on 32 vCPUs (AMD EPYC, Intel Xeon).", "PBEsol saddle searches and searches for lower states under strain, in the DFT code, in which at least one calculation stopped for want of memory (107 atoms): 3,358 s on 32 vCPUs (AMD EPYC 9755).", "r²SCAN relaxation and search for lower states of the perfect supercell, in the DFT code (108 atoms): 136 s on 32 vCPUs (AMD EPYC).", "r²SCAN relaxation and search for lower states, in the DFT code (107 atoms): 2,285 s on 32 vCPUs (Intel Xeon).", "r²SCAN saddle search and search for lower states, in the DFT code (107 atoms): 4,459 s on 32 vCPUs (Intel Xeon).", "RPBE relaxation and search for lower states of the perfect supercell, in the DFT code (108 atoms): 66 s on 32 vCPUs (AMD EPYC).", "RPBE relaxation and search for lower states, in the DFT code (107 atoms): 669 s on 32 vCPUs (Intel Xeon).", "RPBE saddle search and search for lower states, in the DFT code (107 atoms): 1,358 s on 32 vCPUs (Intel Xeon)."]}